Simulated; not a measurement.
{"formula": "ScRu2", "space_group": "P6_3/mmc", "property": "pair of antisites", "of": {"defect": "Ru and Sc on each other's sites", "charge": 0}, "method": {"name": "r²SCAN supercell, relaxed in a fixed cell", "program": "dft", "known_error": "It wasn't checked against measurement; in our tests larger cells changed it by up to 0.52 eV, and may change it by more where the two atoms aren't neighbours or leave their sites."}, "notes": ["Two nearby atoms of unlike elements, from among Ru and Sc, were exchanged in a supercell of 48 atoms that repeats every 10.0 Å, and all atoms were relaxed in the fixed cell.", "An element's sites are numbered in the order in which the structure lists them."], "structure": {"cell": {"a": 5.096, "c": 8.607}, "sites": [["Sc", "4f", "1/3", "2/3", 0.0682], ["Ru", "2a", 0, 0, 0], ["Ru", "6h", 0.828, 0.656, 0.25]], "relaxed_in": "r²SCAN", "starting_structure": "a calculated one from the Materials Project"}, "values": {"energy_to_exchange_two_nearby_atoms_eV": 2.26}, "ground_state": {"method": "r²SCAN", "program": "dft", "energy_above_hull_meV_per_atom": 0, "magnetic_order": "none"}, "notes_on_the_results": {"notes": ["The cheapest pair is Ru2–Sc (2.99 Å), whose exchange takes 2.26 eV.", "The mean distance to the atoms that were nearest to each site goes from 2.58 to 2.62 Å with Sc on Ru2's site (6 Ru, which end at 2.49 to 2.76 Å) and from 3.05 to 3.02 Å with Ru on Sc's site (5 Sc and 11 Ru, which end at 2.74 to 3.26 Å). Those atoms are each site's nearest before the swap, and needn't be so afterwards.", "The final run's finer k-points lowered the swap's energy by 0.11 eV, which is included. A learned potential (PET-OMat) gave DFT its first guesses, and found no other low minimum by pushing the atoms around this pair, leaving aside any in which it goes back. Also relaxed: Ru2–Sc (3.09 Å), 0.23 eV higher; Ru1–Sc (3.00 Å), 0.32 eV higher. That comparison is only on the relaxation's coarser k-points."]}, "run_times": {"this_property": ["The learned potential PET-OMat, relaxations of a supercell with an antisite pair (48 atoms, 3 defect positions): 30 s on 16 vCPUs (AMD EPYC).", "r²SCAN relaxation in a fixed cell, 4 runs (48 atoms, 3×3×3 k-mesh): from 61 s (6 steps) to 75 s (5 steps) on 16 vCPUs (AMD EPYC), summing to 4.6 min.", "r²SCAN single point, 7 runs (48 atoms): from 2.0 min (3×3×3 k-mesh, spin-polarised) to 3.4 min (6×6×6 k-mesh) on 16 vCPUs (AMD EPYC), summing to 18 min.", "r²SCAN single point, 2 runs (12 atoms): 14 s (108 k-points) and 54 s (864 k-points) on 4 vCPUs (AMD EPYC).", "Together these used 6.4 vCPU-hours.", "Its runs, timed or not, include those on the perfect crystal."]}}